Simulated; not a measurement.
{"formula": "HfS2", "space_group": "R-3m", "property": "point defect", "of": {"defect": "interstitial Hf"}, "method": {"name": "r²SCAN+rVV10 supercell at one k-point, searched from several starting structures in PBEsol, corrected for its size, and set against HSE06's band edges", "program": "VASP 6.6.1, with our DFT code for the band edges and the permittivity, and pydefect 0.10.1 for the correction", "known_error": "This sort of defect wasn't checked systematically, but donors' levels deeper than 0.1 eV were 0.4 eV from measured ones on average, and anion vacancies' 0.6 eV; formation energies were 0.5 eV off for Schottky and Frenkel pairs, nearly all in halides, and a like calculation of neutral oxygen vacancies was 0.8 eV off."}, "notes": ["Charges from +4 to −2 were calculated, in a supercell of 48 atoms whose images lie 10.3 Å apart. There, at one mean-value k-point, away from Γ, VASP relaxed 22 defect structures with PBEsol, and then, with r²SCAN+rVV10, the best at each charge that the defect held. A relaxation stops, often at its first step in the second functional, once it is predicted to gain under 4 meV more in the first or 8 meV in the second, and that gain is counted. One that runs out of steps may have up to 50 meV left. The size correction (after Kumagai and Oba) uses a static permittivity of 5 to 36 by axis.", "Where Hf has a partly filled d or f shell, its levels are less sure, since r²SCAN misplaces such a shell.", "The remaining notes are on the crystal's structure and ground state.", "The gap in r²SCAN+rVV10 is typically 20 to 30% too narrow, by our tests."], "caution": "Some of these results are doubtful; see the notes after them.", "values": {"host_band_gap_eV": 1.78, "stable_charges": null, "transition_levels": [{"charges": "+4/+3", "above_valence_band_eV": 1.07, "below_conduction_band_eV": 0.71}, {"charges": "+3/+2", "above_valence_band_eV": null, "below_conduction_band_eV": null}], "formation_energy_with_fermi_level_at_valence_band_top_eV": {"+4": -4.8, "+3": -3.74, "+2": null}, "formation_energy_with_fermi_level_in_mid_gap_eV": -1.25, "growth_for_these_energies": {"favours_the_defect": "most", "chemical_potentials_from_elements_at_0_K_eV": {"Hf": -1.77}, "in_equilibrium_with": ["solid Hf₅S₈ (structure by analogy)"]}, "opposite_growth": {"chemical_potentials_from_elements_at_0_K_eV": {"Hf": -5.05}, "in_equilibrium_with": ["solid HfS₃ from the Materials Project"], "adds_to_formation_energy_eV": 3.28}, "unpaired_electrons": {"+4": 0, "+3": 1, "+2": 0}}, "structure": {"cell": {"a": 3.633, "c": 18.021}, "sites": [["Hf", "3a", 0, 0, 0], ["S", "6c", 0, 0, 0.2536]], "relaxed_in": "r²SCAN+rVV10", "starting_structure": "a calculated one from the Alexandria database"}, "ground_state": {"method": "r²SCAN+rVV10", "program": "our DFT code", "energy_above_hull_meV_per_atom": 7, "magnetic_order": "none"}, "notes_on_the_results": {"notes": ["Aligned by the mean electrostatic potential, HSE06's valence-band top lies 0.31 eV below r²SCAN+rVV10's, and its conduction-band bottom 0.18 eV above r²SCAN+rVV10's, whose gap is 1.28 eV with the supercell's settings. These values leave out spin–orbit coupling, which hardly changes the ground state's gap. Unless it is said below, a deep level stays put while those edges move, so its depth changes by that edge's shift.", "It isn't clear whether one of its orbitals shifts with a band edge from r²SCAN to HSE06, which leaves its donor level and its acceptor level unsettled.", "At a charge of +4, it has 6 S at 2.55 Å. At a charge of +3, with one unpaired electron and 71% of the atoms' spin on five Hf, it has 6 S at 2.56 Å. At a charge of +1, with one unpaired electron and 44% of the atoms' spin on two Hf, it has 6 S at 2.57 Å. At a charge of 0, it has 6 S at 2.56 to 2.58 Å. At a charge of −1, with one unpaired electron and 59% of the atoms' spin on three Hf, it has 6 S at 2.51 to 2.65 Å.", "From its element at 0 K, whatever else that would form, it costs 1.77 eV less.", "At a charge of +1 the defect can capture a hole from the valence-band top, which frees 1.02 eV. Its luminescence isn't settled, since its level (+2/+1) turns on whether one of its orbitals moves with a band edge, which is in doubt, so these numbers are only for information. The atoms then move, by 2.1 amu^½ Å in mass-weighted distance, and give 0.25 eV to phonons, so the emission peaks at 0.77 eV. Of that relaxation, 0.16 eV is the correction for the cell's size, mostly for the ions' polarisation beyond it. The motion and its forces are only those within the cell. By the forces that set off that motion, the phonons' mean energy is 27 meV, and so the Huang–Rhys factor is 9.3. That makes the band 0.19 eV wide at half its height in the cold, and 0.28 eV at 300 K. The two states' parabolas cross 0.60 eV up, which is the classical barrier to capture without light. Any error in HSE06's gap passes into these energies. This capture is at the level (+2/+1), 1.02 eV above the valence-band top and 0.76 eV below the conduction-band bottom. That isn't among the levels above, since the state at a charge of +2 misses being stable by 0.31 eV where it comes nearest. In that state, it has 6 S at 2.56 Å.", "The charge +2 misses being stable by 0.31 eV. But its electron is taken to move with the conduction-band bottom from r²SCAN to HSE06, which adds 0.37 eV, while those at +1 aren't, in much the same structure. So it may be stable, and its energy and levels aren't settled. Whether a charge more negative than +2 is stable isn't known, since that turns on an energy that this method can't give.", "These numbers aren't settled, and are only for information. The charges that came out stable are +4, +3, +1, 0 and −1. With the Fermi level at the valence-band top, the formation energy came out at −2.10 eV at a charge of +2, −1.08 eV at +1, 0.52 eV at 0, 2.13 eV at −1 and 3.93 eV at −2. Counted from the valence-band top, the runs put the level (+3/+1) at 1.33 eV, the level (+1/0) at 1.59 eV and the level (0/−1) at 1.61 eV.", "With the Fermi level less than 1.25 eV above the valence-band top its energy is below zero, so it would form until it had pushed the Fermi level back.", "The size correction reaches 2.2 eV, so the energy at a charge of +4 is less sure. Each charge's spin was chosen in PBEsol, at a k-point that splits degenerate levels, so a higher one may be the true one. Only the nearest neighbours are listed, so longer bonds may be left out.", "The remaining notes are on the crystal's structure and ground state.", "The crystal lies 7 meV per atom above another structure of this formula, in space group P-3m1."]}, "run_times": {"this_property": ["Our DFT code, r²SCAN single point, 2 runs (3 atoms): 3 s (196 k-points) and 4 s (500 k-points) on 4 vCPUs (AMD EPYC).", "Our DFT code, r²SCAN single point with band energies, 3 runs (3 atoms): from 5 s (196 k-points, bands at 16 k-points) to 6 s (196 k-points, bands at 99 k-points) on 4 vCPUs (AMD EPYC), summing to 16 s.", "Our DFT code, HSE06 single point with band energies (3 atoms, 256 k-points, bands at 3 k-points): 31 s on 16 vCPUs (AMD EPYC).", "Our DFT code, r²SCAN DFPT Γ-point phonons, permittivity and Born charges with their ground state (3 atoms, 242 k-points, further k-points of its own for the field's response): 21 s on 4 vCPUs (AMD EPYC).", "pydefect, finite-size charge corrections, 26 runs: 2 to 3 s each on 4 vCPUs, summing to 56 s.", "Its runs, timed or not, include those on the perfect crystal, and any on an element, but not those behind its hull of competing phases."]}}